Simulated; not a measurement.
{"formula": "Rb2SrMnI6", "space_group": "R-3", "property": "effective masses", "method": {"name": "r²SCAN+U+rVV10 without spin–orbit coupling or phonons, as the bare bands' conductivity masses, averaged over each edge's carriers at 300 K", "program": "The DFT code and BoltzTraP2 26.3.1"}, "notes": ["A carrier's mass is the harmonic mean over directions.", "The distance to the next band is the least at one k-point, among the states within 0.1 eV of the edge.", "Spin–orbit coupling on its heavy atoms can change the masses markedly.", "The moments are held in their order, which a real crystal may have lost at 300 K. Another order, even of nearly the same energy, can halve or double a heavy mass.", "These masses can depend strongly on the U, and with the same U two codes differed by a quarter in one of our tests. Real carriers in such a crystal may hop as small polarons, which are left out.", "The remaining notes are on the crystal's structure and ground state.", "In our tests on five chlorides and bromides, the gap in r²SCAN with a U was up to 1.5 eV too narrow.", "With spin–orbit coupling a gap in r²SCAN+U+rVV10 is usually too narrow, so it needn't be nearer the real one than the gap without.", "r²SCAN+U+rVV10 can choose the wrong magnetic order, or give one to a crystal that really has none."], "caution": "Some of these results are doubtful; see the notes after them.", "structure": {"cell": {"a": 8.592, "c": 20.07}, "sites": [["Rb", "6c", 0, 0, 0.2634], ["Sr", "3a", 0, 0, 0], ["Mn", "3b", 0, 0, 0.5], ["I", "18f", 0.0232, 0.4316, 0.2483]], "relaxed_in": "r²SCAN+U+rVV10 (U = 1.7 eV on Mn)", "starting_structure": "a calculated one from the Alexandria database"}, "values": {"electron_mass_mₑ": 6.7, "electron_masses_by_direction_mₑ": {"in the ab plane": 5.2, "along c": 16}, "electron_density_of_states_mass_mₑ": 3.9, "effective_density_of_conduction_states_at_300_K_per_cm3": 1.9e+20, "distance_to_the_next_conduction_band_of_its_spin_eV": 0.01, "hole_mass_mₑ": 3.8, "hole_masses_by_direction_mₑ": {"in the ab plane": 5.8, "along c": 2.2}, "hole_density_of_states_mass_mₑ": 7.5, "effective_density_of_valence_states_at_300_K_per_cm3": 5.2e+20, "distance_to_the_next_valence_band_of_its_spin_eV": 0.0}, "ground_state": {"method": "r²SCAN+U+rVV10", "program": "dft", "energy_above_hull_meV_per_atom": 43, "magnetic_order": "antiferromagnetic"}, "notes_on_the_results": {"notes": ["The magnetic cell is twice as large as the crystal's primitive cell. That folds the bands, so the next band can be the same one, brought from another wavevector.", "The remaining notes are on the crystal's structure and ground state.", "The spins lie 8.3 Å or more apart and hardly couple, so they would be paramagnetic at all but the lowest temperatures.", "The ground state's band edges weren't searched for again with spin–orbit coupling, so its gap with that may be too wide."], "on_the_method": {"known_error": "We have no test on magnets or on bands as narrow as its electrons' and holes', whose masses depend strongly on the functional and the U, and whose real carriers often hop as small polarons."}}, "run_times": {"this_property": ["r²SCAN+U+rVV10 single point with band energies, 5 runs (20 atoms, 49 k-points, spin-polarised): from 14 s (bands at 12 k-points) to 8.6 min (bands at 260 k-points) on 16 vCPUs, summing to 26 min.", "BoltzTraP2, band interpolation and Boltzmann transport (20 atoms, 32 bands, 348 irreducible k-points): 5 s on 4 vCPUs (AMD EPYC).", "Together these used 7.0 vCPU-hours."]}}